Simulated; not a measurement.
{"formula": "C", "space_group": "P6_3/mmc", "property": "dilute substitutional solute", "of": {"solute": "As"}, "method": {"name": "r²SCAN+rVV10 supercell, relaxed in a fixed cell and corrected for its strain", "program": "dft", "known_error": "In pure non-magnetic metals, plain r²SCAN missed 22 measured heats of solution by 0.13 eV on average and up to 0.5, 32 changes of volume by 0.6 Å³ and up to 3.8, with transition metals' the worst, and 18 bindings with a vacancy by 0.07 eV and up to 0.2, and all three heats at saturation were 0.3 to 0.7 eV too high."}, "notes": ["One atom of As took the place of one of C in a supercell of 80 atoms that repeats every 9.3 Å, and the atoms were relaxed in the fixed cell. Each of two unlike sites was calculated.", "No site between the atoms was calculated. Each relaxation kept its starting symmetry, so a lower form with less would have been missed. Zero-point motion and the entropy of vibrations are left out.", "An element's sites are numbered in the order in which the structure lists them."], "caution": "Some of these results are doubtful; see the notes after them.", "values": {"replaces": "C", "site": ["C", "2c", "1/3", "2/3", 0.25], "heat_of_solution_from_its_element_eV": 5.44, "heat_of_solution_at_saturation_eV": 5.44, "change_of_volume_Å3_per_solute_atom": 9.4, "strongest_binding_with_a_neighbouring_vacancy_eV": null}, "structure": {"cell": {"a": 2.455, "c": 6.679}, "sites": [["C", "2b", 0, 0, 0.25], ["C", "2c", "1/3", "2/3", 0.25]], "relaxed_in": "r²SCAN+rVV10", "starting_structure": "a measured one from the Crystallography Open Database"}, "ground_state": {"method": "r²SCAN+rVV10", "program": "dft", "energy_above_hull_meV_per_atom": 0, "magnetic_order": "none"}, "notes_on_the_results": {"notes": ["Its heat of solution on C2 is 5.44 eV, counted from grey As (space group R-3m). It would be 5.64 eV on C1. None of the compounds of As that were calculated would form first, so the heat at saturation is the same. The higher that is, the less dissolves.", "Relaxing moves the nearest atoms: 3 C by 0.16 Å outwards on average. By the cell's stress and the host's bulk modulus, each atom of As would swell the crystal by 9.4 Å³, or 107% of a mean atom's volume. For the fixed cell's strain, 0.07 eV has been taken off its energy there. For so large a misfit, larger cells changed the heats by up to 0.2 eV in our tests. No moment was put on the solute.", "With a vacancy of C1 at 1.42 Å, the As moves into the empty site, and the cell lies 7.69 eV under the two apart. That makes other defects, so it isn't counted as a binding.", "Only the neutral solute was calculated. The host's bands only touch or overlap slightly, so the real crystal may have a gap, and a charged solute may then cost less.", "The remaining notes are on the crystal's structure and ground state.", "The ground state's bands, in r²SCAN+rVV10, touch or overlap only slightly, and that functional can close a real gap."]}, "run_times": {"this_property": ["Choice of a supercell: 2 s on 16 vCPUs (Intel Xeon).", "r²SCAN+rVV10 single point, 8 runs: from 12 s (4 atoms, 4,800 k-points) to 3.2 min (79 atoms, 240 k-points) on 16 vCPUs (AMD EPYC), summing to 15 min.", "r²SCAN+rVV10 relaxation in a fixed cell, 8 runs (3×3×3 k-mesh): from 34 s (80 atoms, 5 steps) to 2.5 min (80 atoms, 10 steps) on 16 vCPUs, summing to 9.1 min.", "Together these used 6.5 vCPU-hours.", "Its runs, timed or not, include those on the perfect crystal, but not any shared ones behind its elements' energies and its competing phases."]}}